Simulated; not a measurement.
{"formula": "Ba4InGa", "space_group": "P4/mmm", "property": "Bader charges", "method": {"name": "r²SCAN+rVV10, with Bader's analysis of the density", "program": "our DFT code", "known_error": "In our tests on over 100 crystals, our DFT code's and VASP's mean charges of an element differed by 0.01 e in the median, and by about 0.3 e at most, in perchlorates, where our DFT code's match a calculation with all the electrons."}, "notes": ["A Bader charge is not an oxidation state: in a salt it's usually smaller, and in an alloy it also counts how the atoms share the space.", "Our own script averages the atoms' charges, and gives any maximum of the density on a bond between two like atoms of a non-metal or metalloid to those atoms."], "caution": "Some of these results are doubtful; see the notes after them.", "structure": {"cell": {"a": 4.198, "c": 15.289}, "sites": [["Ba", "2g", 0, 0, 0.3808], ["Ba", "2h", 0.5, 0.5, 0.1329], ["In", "1a", 0, 0, 0], ["Ga", "1d", 0.5, 0.5, 0.5]], "relaxed_in": "r²SCAN+rVV10", "starting_structure": "a calculated one from the Alexandria database"}, "values": {"mean_charges_e": null}, "ground_state": {"method": "r²SCAN+rVV10", "program": "our DFT code", "energy_above_hull_meV_per_atom": 45, "magnetic_order": "antiferromagnetic"}, "notes_on_the_results": {"notes": ["A run for this analysis departs from the ground state's: a moment differs by 0.23 μB. So one of the two isn't converged, or they are in different states. For that reason its figures, which follow, don't count as the crystal's values.", "Bader charges, in e, as each element's mean: Ba +0.84, In −1.67 and Ga −1.68.", "The atoms' regions have mean volumes, in Å³, of: Ba 41.2, In 55.2 and Ga 49.3.", "The remaining notes are on the crystal's structure and ground state.", "DFT often gives a metal weak moments that the real one lacks, so this one's may not be real."]}, "run_times": {"this_property": ["Our DFT code, r²SCAN+rVV10 single point with Bader charges, 2 runs (12 atoms, 196 k-points, spin-polarised): 44 to 51 s each on 16 vCPUs (AMD EPYC)."]}}